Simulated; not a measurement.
{"formula": "Al8SbAs7", "space_group": "F-43m", "property": "a dopant's or impurity's charge states, levels and formation energy", "of": {"defect": "W on Al's site", "site": ["Al", "16e", 0.13, 0.13, 0.13]}, "series": ["Guests on Al's site in Al8SbAs7 (F-43m)", "W on Al's site in different crystals"], "results": {"r²SCAN": {"method": {"name": "r²SCAN supercell at one k-point, searched from several starting structures in PBEsol, corrected for its size, and set against HSE06's band edges, with the energies of the states that are stable or nearly so from a larger supercell of 128 atoms at four k-points", "program": "VASP 6.6.1 for the supercells and the alignment of the band edges, and our DFT code for the host's permittivities, gap in HSE06 and competing phases, with our own scripts for the search, the relaxations and the size correction", "known_error": "As it's run here, against 33 measured levels of 4d and 5d metals on a site (21 in Si or Ge), this method was 0.18 eV off on average, or 14% of the gap (35% at worst), and mostly too high, where guessing mid-gap is 26% off. Any that it didn't find in the gap (5) count as at its edge. That passed our mark. The tests of the method as it's run here weren't blind: the calculation, and our rules for which values count, were refined after results on those cases had been seen, though nothing was fitted to them. Formation energies were checked only for 8 interstitial 3d metals in Si, and were 0.43 eV (16%) from measured ones on average, and mostly too low.", "formation_energies": "They are VASP's, all lowered by 0.06 eV, which is our DFT code's difference from it on single points at a charge of +1, each with its own elements. That is because VASP's PAW files here are lighter."}, "values": {"host_band_gap_in_HSE06_eV": 1.65, "stable_charges": [1, 0], "transition_levels": [{"charges": "+1/0", "above_valence_band_eV": 1.3, "below_conduction_band_eV": 0.35}], "formation_energy_with_fermi_level_at_valence_band_top_eV": {"+3": 2.7, "+2": 2.4, "+1": 2.32, "0": 3.62, "-1": 5.36, "-2": 7.33}, "formation_energy_with_fermi_level_in_mid_gap_eV": 3.15, "growth_for_these_energies": {"favours_the_defect": "most", "chemical_potentials_from_elements_at_0_K_eV": {"W": 0.0, "Al": -0.54}, "in_equilibrium_with": ["the phases into which the crystal would decompose, in its place", "elemental Sb", "elemental W", "solid AlSb from the Materials Project"]}, "unpaired_electrons": {"+1": 2, "0": 3}, "capture_of_a_carrier": {"check_of_the_relaxation_energy": {"method": "r²SCAN in VASP, on its own structures, corrected for each cell's size", "in_the_first_supercell_at_one_k_point_eV": 0.19, "in_128_atoms_with_four_k_points_eV": 0.23}, "charge_before": 0, "captures": "hole", "zero_phonon_line_eV": 1.3, "relaxation_energy_eV": 0.19, "mean_phonon_energy_meV": 28, "huang_rhys_factor": 6.7, "classical_barrier_to_nonradiative_capture_eV": 1.65, "emission_peak_if_radiative_eV": 1.12, "emission_width_at_300_K_eV": 0.24}}, "bader_charges": {"method": "Bader's partition of r²SCAN's density in our DFT code, on VASP's structures and spins, in units of e. They are usually much smaller than formal charges.", "by_the_cell's_charge": {"+1": {"guest": 0.88, "atom_that_it_replaces": 2.07, "nearest_neighbours": [{"element": "Sb", "count": 1, "mean_charge": -1.42, "in_the_perfect_crystal": -1.97}, {"element": "As", "count": 3, "mean_charge": -1.67, "in_the_perfect_crystal": -2.09}]}, "0": {"guest": 0.77, "atom_that_it_replaces": 2.07, "nearest_neighbours": [{"element": "Sb", "count": 1, "mean_charge": -1.5, "in_the_perfect_crystal": -1.97}, {"element": "As", "count": 3, "mean_charge": -1.78, "in_the_perfect_crystal": -2.09}]}}}, "second_code": {"method": "Our DFT code repeated the stable states in r²SCAN as single points on VASP's structures and spins, with its own PAW files and its own energies of the elements. It then searched each for a lower electronic state, with the spin free and the atoms held. The structures, the band edges, any change in a larger supercell and any hydrogen-like estimate are taken from the first calculation, so those aren't checked.", "levels_above_valence_band": {"(+1/0)": {"VASP_eV": 1.3, "dft_eV": 1.31, "difference_as_percent_of_the_gap": 0.2}}, "formation_energy_from_the_elements_in_mid_gap": {"VASP_eV": 3.74, "dft_eV": 3.69, "difference_as_percent": -1.5}, "search_by_charge": {"+1": "It found no state more than 0.05 eV lower.", "0": "It found no state more than 0.05 eV lower."}}}, "HSE06": {"method": {"name": "HSE06 supercell at one k-point, with the atoms relaxed from where r²SCAN left them after a search in PBEsol, and corrected for its size, with r²SCAN's changes of energy in a larger supercell of 128 atoms at four k-points", "program": "Our DFT code, after the semilocal runs in VASP 6.6.1, with our own scripts for the search, the relaxations and the size correction", "known_error": "As it's run here, against 33 measured levels of 4d and 5d metals on a site (21 in Si or Ge), this method was 0.12 eV off on average, or 10% of the gap (32% at worst), and mostly too high, where guessing mid-gap is 26% off. Any that it didn't find in the gap (6) count as at its edge. That passed our mark. The tests of the method as it's run here weren't blind: the calculation, and our rules for which values count, were refined after results on those cases had been seen, though nothing was fitted to them."}, "values": {"host_band_gap_eV": 1.66, "stable_charges": [1, 0, -1], "transition_levels": [{"charges": "+1/0", "above_valence_band_eV": 1.17, "below_conduction_band_eV": 0.5}, {"charges": "0/-1", "above_valence_band_eV": 1.66, "below_conduction_band_eV": 0.0}], "capture_of_a_carrier": {"check_of_the_relaxation_energy": {"method": "r²SCAN in VASP, on its own structures, corrected for each cell's size", "in_the_first_supercell_at_one_k_point_eV": 0.19, "in_128_atoms_with_four_k_points_eV": 0.23}, "charge_before": 0, "captures": "hole", "zero_phonon_line_eV": 1.17, "relaxation_energy_eV": 0.2, "mean_phonon_energy_meV": 28, "huang_rhys_factor": 7.1, "classical_barrier_to_nonradiative_capture_eV": 1.16, "emission_peak_if_radiative_eV": 0.97, "emission_width_at_300_K_eV": 0.25}}}, "DD-RSH-CAM": {"method": {"name": "DD-RSH-CAM supercell at one k-point, with the atoms relaxed from where r²SCAN left them after a search in PBEsol, and corrected for its size, with r²SCAN's changes of energy in a larger supercell of 128 atoms at four k-points", "program": "Our DFT code, after the semilocal runs in VASP 6.6.1, with our own scripts for the search, the relaxations and the size correction", "known_error": "As it's run here, against 31 measured levels of 4d and 5d metals on a site (21 in Si or Ge), this method was 0.17 eV off on average, or 13% of the gap (32% at worst), and mostly too high, where guessing mid-gap is 25% off. Any that it didn't find in the gap (6) count as at its edge. That passed our mark. It gave no value for 2 more. The tests of the method as it's run here weren't blind: the calculation, and our rules for which values count, were refined after results on those cases had been seen, though nothing was fitted to them."}, "values": {"host_band_gap_eV": 1.78, "stable_charges": [1, 0, -1], "transition_levels": [{"charges": "+1/0", "above_valence_band_eV": 1.18, "below_conduction_band_eV": 0.6}, {"charges": "0/-1", "above_valence_band_eV": 1.72, "below_conduction_band_eV": 0.06}], "capture_of_a_carrier": {"check_of_the_relaxation_energy": {"method": "r²SCAN in VASP, on its own structures, corrected for each cell's size", "in_the_first_supercell_at_one_k_point_eV": 0.19, "in_128_atoms_with_four_k_points_eV": 0.23}, "charge_before": 0, "captures": "hole", "zero_phonon_line_eV": 1.18, "relaxation_energy_eV": 0.21, "mean_phonon_energy_meV": 28, "huang_rhys_factor": 7.6, "classical_barrier_to_nonradiative_capture_eV": 1.13, "emission_peak_if_radiative_eV": 0.97, "emission_width_at_300_K_eV": 0.26}}}}, "agreement": "The functionals r²SCAN, HSE06 and DD-RSH-CAM agree that this defect can turn positive (a donor level), but not on whether it can also turn negative (an acceptor level): in r²SCAN it is stable at a charge of +1 and 0; in HSE06 and DD-RSH-CAM at +1, 0 and −1. A level counts here however deep it is, and needn't dope the crystal. Of the levels that can be compared, (+1/0) differs most: r²SCAN, HSE06 and DD-RSH-CAM put it 79%, 70% and 66% of the way up their gaps, and differ by 13% of the gap. These results aren't independent: the hybrids start from r²SCAN's structures and spins, or from each other's, and try no other charge, and r²SCAN takes HSE06's band edges.", "formation_energy_from_the_elements_in_mid_gap": {"about": "The guest comes from its element at 0 K, and any atom that it replaces returns to its own, so no compound limits their chemical potentials. The Fermi level is in the middle of HSE06's gap, and each method has its own lowest charge there. The elements have r²SCAN's structures and magnetic orders in each method, but for weak moments and moves worth under 0.05 eV, and any change that r²SCAN found in a larger supercell is added in each. Unless it's noted otherwise, the r²SCAN and rev-vdW-DF2 values are VASP's, shifted by our DFT code's difference from it on single points in r²SCAN. The HSE06 value comes from the same code and supercells as its levels, with no dispersion forces. The rev-vdW-DF2 value comes from single points in VASP on r²SCAN's structures and spins, at each charge within 0.5 eV of the lowest in r²SCAN. HSE06's and rev-vdW-DF2's formation energies haven't been checked against measurements. HSE06's value rests on elemental W, and a hybrid is poorly suited to a metal with partly filled d bands.", "r²SCAN": {"program": "VASP, shifted towards our DFT code", "charge": 1, "energy_eV": 3.69}, "HSE06": {"program": "our DFT code", "charge": 1, "energy_eV": 3.91, "by_charge_with_fermi_level_at_valence_band_top_eV": {"+1": 3.08, "0": 4.25, "−1": 5.91}}, "rev-vdW-DF2": {"program": "VASP, shifted towards our DFT code", "charge": 1, "energy_eV": 3.9}, "agreement": {"on_the_sign": "they agree", "spread_eV": 0.22, "spread_as_percent_of_the_mean_size": 6}}, "explaining_quantities": {"about": "These are for the first supercell, and the charges that came out stable, except those whose energy is only an estimate. Each functional relaxes from the last one's structure, and stops once it's predicted to gain under 8 meV more (16 in r²SCAN, after its first step), so distances may be a few hundredths of an Å off its own minimum, or still the last one's. One k-point can split bonds that should be equal, by as much as 6% for a soft centre in a narrow gap, and so a splitting of that size doesn't show a real distortion. A guest's move off its site may be false too. Orbitals are Kohn–Sham ones at the supercell's one k-point, which misses the band edges, and count from that functional's own valence-band top with no correction for the cell's charge, so they aren't transition levels. The nearest atoms needn't all be bonded.", "host_band_edges_on_r²SCAN's_structure_with_the_mean_potentials_aligned": {"r²SCAN": {"valence_band_top_eV": 0.0, "conduction_band_bottom_eV": 1.37}, "HSE06": {"valence_band_top_eV": -0.25, "conduction_band_bottom_eV": 1.4}}, "host_static_permittivity_in_r²SCAN_principal_values": [10.5, 10.5, 10.5], "r²SCAN": {"moments_and_shares": "within VASP's atomic spheres", "nearest_atoms_of_the_replaced_atom_Å": {"As": [2.46, 2.46, 2.46], "Sb": [2.59]}, "by_charge": {"+1": {"nearest_atoms_Å": {"As": [2.48, 2.48, 2.48], "Sb": [2.63]}, "guest_off_its_site_Å": 0.07, "largest_move_of_a_host_atom_Å": 0.06, "the_cell's_moment_μB": 2, "moment_on_the_guest_μB": 1.65, "highest_filled_orbital": {"eV": -0.06, "percent_on_the_guest": 54}, "lowest_empty_orbital": {"eV": 1.2, "percent_on_the_guest": 65}}, "0": {"nearest_atoms_Å": {"As": [2.5, 2.5, 2.51], "Sb": [2.65]}, "guest_off_its_site_Å": 0.16, "largest_move_of_a_host_atom_Å": 0.18, "the_cell's_moment_μB": 3, "moment_on_the_guest_μB": 2.17, "highest_filled_orbital": {"eV": 0.93, "percent_on_the_guest": 65}, "lowest_empty_orbital": {"eV": 1.59, "percent_on_the_guest": 44}}}}, "HSE06": {"moments_and_shares": "Hirshfeld's and Voronoi's, in our DFT code", "nearest_atoms_of_the_replaced_atom_Å": {"As": [2.46, 2.46, 2.46], "Sb": [2.58]}, "by_charge": {"+1": {"nearest_atoms_Å": {"As": [2.47, 2.47, 2.47], "Sb": [2.62]}, "guest_off_its_site_Å": 0.09, "largest_move_of_a_host_atom_Å": 0.06, "the_cell's_moment_μB": 2, "moment_on_the_guest_μB": 1.61, "highest_filled_orbital": {"eV": -0.15, "percent_on_the_guest": 24}, "lowest_empty_orbital": {"eV": 1.53, "percent_on_the_guest": 37}}, "0": {"nearest_atoms_Å": {"As": [2.49, 2.49, 2.5], "Sb": [2.65]}, "guest_off_its_site_Å": 0.19, "largest_move_of_a_host_atom_Å": 0.19, "the_cell's_moment_μB": 3, "moment_on_the_guest_μB": 2.19, "highest_filled_orbital": {"eV": 0.82, "percent_on_the_guest": 39}, "lowest_empty_orbital": {"eV": 1.87, "percent_on_the_guest": 21}}, "-1": {"nearest_atoms_Å": {"As": [2.51, 2.51, 2.51], "Sb": [2.74]}, "guest_off_its_site_Å": 0.43, "largest_move_of_a_host_atom_Å": 0.28, "the_cell's_moment_μB": 4, "moment_on_the_guest_μB": 2.52, "highest_filled_orbital": {"eV": 1.18, "percent_on_the_guest": 22}, "lowest_empty_orbital": {"eV": 2.02, "percent_on_the_guest": 37}}}}, "DD-RSH-CAM": {"moments_and_shares": "Hirshfeld's and Voronoi's, in our DFT code", "nearest_atoms_of_the_replaced_atom_Å": {"As": [2.46, 2.46, 2.46], "Sb": [2.58]}, "by_charge": {"+1": {"nearest_atoms_Å": {"As": [2.47, 2.47, 2.48], "Sb": [2.62]}, "guest_off_its_site_Å": 0.09, "largest_move_of_a_host_atom_Å": 0.06, "the_cell's_moment_μB": 2, "moment_on_the_guest_μB": 1.68, "highest_filled_orbital": {"eV": -0.24, "percent_on_the_guest": 13}, "lowest_empty_orbital": {"eV": 1.66, "percent_on_the_guest": 36}}, "0": {"nearest_atoms_Å": {"As": [2.49, 2.49, 2.5], "Sb": [2.65]}, "guest_off_its_site_Å": 0.2, "largest_move_of_a_host_atom_Å": 0.2, "the_cell's_moment_μB": 3, "moment_on_the_guest_μB": 2.25, "highest_filled_orbital": {"eV": 0.72, "percent_on_the_guest": 37}, "lowest_empty_orbital": {"eV": 2.0, "percent_on_the_guest": 19}}, "-1": {"nearest_atoms_Å": {"As": [2.51, 2.51, 2.52], "Sb": [2.74]}, "guest_off_its_site_Å": 0.43, "largest_move_of_a_host_atom_Å": 0.28, "the_cell's_moment_μB": 4, "moment_on_the_guest_μB": 2.58, "highest_filled_orbital": {"eV": 1.17, "percent_on_the_guest": 21}, "lowest_empty_orbital": {"eV": 2.16, "percent_on_the_guest": 35}}}}}, "structure": {"host": {"relaxed_in": "r²SCAN", "relaxed_by": "our DFT code", "cell": {"a": 11.485}, "sites": [["Al", "16e", 0.13, 0.13, 0.13], ["Al", "16e", 0.6246, 0.6246, 0.6246], ["Sb", "4a", 0, 0, 0], ["As", "4b", 0.5, 0.5, 0.5], ["As", "24g", 0.5005, 0.25, 0.25]], "starting_structure": "an ordered model of a disordered alloy, made by putting other elements into a structure from the Materials Project or the Crystallography Open Database and relaxing it with the learned potential PET-OMat"}, "defect_in_r²SCAN": {"supercell_vectors_Å": [[0.0, 11.485, 0.0], [-11.485, 0.0, 0.0], [0.0, 0.0, 11.485]], "the_16_nearest_atoms_from_the_guest_by_charge_Å": {"+1": [["As", 1.38, -1.56, 1.34], ["As", -1.56, 1.38, 1.34], ["As", 1.36, 1.36, -1.57], ["Sb", -1.5, -1.5, -1.56], ["Al", 0.0, 2.76, 2.72], ["Al", 2.76, 0.0, 2.72], ["Al", 2.75, 2.75, -0.05], ["Al", -0.11, -2.99, 2.79], ["Al", -2.99, -0.11, 2.79], ["Al", 2.82, -2.98, -0.15], ["Al", -2.98, 2.82, -0.15], ["Al", -0.11, 2.81, -3.01], ["Al", 2.81, -0.11, -3.01], ["Al", -3.02, -3.02, -0.03], ["Al", 0.02, -3.02, -3.07], ["Al", -3.02, 0.02, -3.06]], "0": [["As", 1.22, -1.66, 1.41], ["As", -1.66, 1.22, 1.41], ["As", 1.34, 1.34, -1.64], ["Sb", -1.57, -1.57, -1.46], ["Al", 2.66, 2.66, -0.02], ["Al", -0.12, 2.63, 2.76], ["Al", 2.63, -0.12, 2.76], ["Al", 2.74, -0.19, -2.98], ["Al", -0.19, 2.74, -2.98], ["Al", 2.7, -3.05, -0.06], ["Al", -3.05, 2.7, -0.06], ["Al", -3.08, -0.2, 2.85], ["Al", -0.2, -3.08, 2.85], ["Al", -0.1, -3.09, -2.98], ["Al", -3.09, -0.1, -2.98], ["Al", -3.09, -3.09, 0.01]]}}}, "notes": {"on all the methods": ["Charges from +3 to −3 were calculated, in a supercell of 64 atoms whose images lie 11.5 Å apart. There, at one mean-value k-point, away from Γ, VASP relaxed 101 defect structures with PBEsol, and then, with r²SCAN, the best at each charge that the defect held. A relaxation stops, often at its first step in the second functional, once it is predicted to gain under 4 meV more in the first or 8 meV in the second (16 after its first step), and that gain is counted. One that runs out of steps may have up to 50 meV left. The size correction (after Kumagai and Oba) uses a static permittivity of 10.5. Of the structures in PBEsol, 32 began from random distortions on the reported site, at charges of +3, +2, +1, 0, −1 and −2. Where PBEsol left other forms near the best there, the lowest few were relaxed in r²SCAN too. Last, six in PBEsol began from the best structure of a nearby charge. That stage found no clearly lower state that is counted. Afterwards the best structure on the reported site was relaxed again in r²SCAN with another net moment: 4 μB at −1. Such starting structures were picked by the spins that a hybrid or a second code had found in a first pass, by close d orbitals, or by the next charge's new spin. That gave a lower state, in the first supercell by 0.23 eV at −1 (from 2 to 4 μB). Each of two sites of Al had its own search through the charges. The numbers here are for the site Al1, on which the defect costs least in r²SCAN, to within 0.05 eV, at a charge of 0.", "The levels on the other site are only for information, and are from r²SCAN's energies in the first supercell, counted from HSE06's valence-band top. On Al2 it costs 0.20 eV more in mid-gap, and has (+1/0) at 1.13 eV.", "Only the nearest neighbours are listed, so longer bonds may be left out.", "An element's sites are numbered in the order in which the structure lists them.", "Every value leaves out spin–orbit coupling, which in r²SCAN narrows the host's gap by 0.13 eV (9%). It is strong in the 5d shell of W, so any level or spin that involves that shell is less sure.", "The host was relaxed with its symmetry kept. On a coarser k-mesh that both codes took, VASP's gap with the supercell's PAW files differs from our DFT code's in HSE06 by +0.020 eV (+1.2%), and in DD-RSH-CAM by +0.085 eV (+4.8%). The conduction-band bottom is set by our DFT code's gap, so depths below it from VASP's cells would change by as much against VASP's own.", "DD-RSH-CAM's share of exact exchange comes from the electronic permittivity in r²SCAN, and wasn't made self-consistent. Fitted to the screening in the random-phase approximation on r²SCAN's bands, its inverse range is 1.18 Å⁻¹.", "The search can still miss a lower structure. In 91 settled defects of a random sample, twelve further random starting structures at each charge that they held lowered the least energy at some Fermi level by over 0.1 eV in 11, in r²SCAN's first supercell. The median of those falls was 0.4 eV (17% of the gap), and the largest 1.9 eV. Counting unstable charges too, 27 of 424 states fell by over 0.1 eV. This record's values include no such further random structures.", "To scale any error here, 0.1 eV is 6% of this crystal's gap in HSE06. The tests and other runs of ours that the methods' notes cite mostly used earlier builds of the programs."], "on r²SCAN": ["Aligned by the mean electrostatic potential, HSE06's valence-band top lies 0.25 eV below r²SCAN's, and its conduction-band bottom 0.03 eV above r²SCAN's, whose gap is 1.37 eV with the supercell's settings. Unless it is said below, a deep level stays put while those edges move, so its depth changes by that edge's shift.", "With r²SCAN, VASP also relaxed the states that are stable or nearly so in a larger supercell, of 128 atoms whose images lie 16.2 Å apart, and corrected them likewise. That changed their energies by +0.09 eV at +2, +0.04 eV at +1, +0.15 eV at 0 and +0.13 eV at −1. In that cell they and the perfect crystal were last relaxed with four k-points in place of one, which by itself changed their energies by up to 0.05 eV. The results include those changes, while the structures and the relaxation that follows a capture are the first cell's. Any other charge takes the change of the nearest one that was repeated. Counting from the valence-band top, the first cell alone gave (+1/0) at 1.20 eV. A still larger cell might move (+1/0) by up to as much again, either way.", "No negative state was found to be stable in the gap (though the crossing (0/−1) lies only 0.09 eV inside the conduction band).", "At a charge of +1, with two unpaired electrons and 86% of the atoms' spin on one W, it has 3 As at 2.48 Å and 1 Sb at 2.63 Å, where Al had 3 As at 2.46 Å and 1 Sb at 2.59 Å. At a charge of 0, with three unpaired electrons and 86% of the atoms' spin on one W, it has 3 As at 2.50 Å and 1 Sb at 2.65 Å, where Al had 3 As at 2.46 Å and 1 Sb at 2.59 Å.", "These energies put the crystal 20 meV per atom above its competing phases of other formulas, which is within the functional's error, so it is taken as level with them, which narrows the chemical potentials' range or fixes them.", "At a charge of 0 the defect can capture a hole from the valence-band top, which frees 1.30 eV. The atoms then move, by 2.7 amu^½ Å in mass-weighted distance, and give 0.19 eV to phonons, so the emission peaks at 1.12 eV. Of that relaxation, 0.03 eV is the correction for the cell's size, mostly for the ions' polarisation beyond it. The motion and its forces are only those within the cell. By the forces that set off that motion, the phonons' mean energy is 28 meV, and so the Huang–Rhys factor is 6.7. That makes the band 0.17 eV wide at half its height in the cold, and 0.24 eV at 300 K. The two states' parabolas cross 1.6 eV up, which is the classical barrier to capture without light. Any error in HSE06's gap passes into these energies. Stiff modes rule the phonons' mean energy, so the Huang–Rhys factor is a lower bound. This isn't the light of a transition within W's own d or f shells, which wasn't calculated. In our tests of an earlier version of this method in GaN, emission peaks were 0.15 to 0.9 eV too low, or 4 to 26% of its gap.", "Where W has a partly filled d or f shell, its levels are less sure, since r²SCAN misplaces such a shell.", "With the Fermi level at the valence-band top, the formation energy is 9.93 eV at a charge of −3. By these runs that charge is never stable, and in a larger cell the defect may not keep it.", "The chemical potentials rest on energies at 0 K in r²SCAN, by our DFT code, of the elements, the host and any competing phases, each relaxed within its symmetry and searched for lower magnetic states in small cells. Those phases were picked from lists of known and predicted crystals by earlier calculations and learned potentials' estimates, so one may have been missed. Unmeasured cells that seem to be only the host with a little of the guest weren't counted."], "on HSE06": ["Our DFT code then relaxed the perfect cell and ten of the defect's structures in HSE06, on the same lattice. The perfect cell's atoms moved by up to 0.01 Å, which gained 0.00 eV, and the defect's structures were given the same moves beforehand. The valence-band top and the gap of 1.66 eV are HSE06's by our DFT code for the crystal's own cell, whose atoms were relaxed likewise, but on a k-mesh and with its symmetry kept. That widened the gap by 0.01 eV.", "At each structure's end our DFT code searched for a lower electronic state, with the net spin free. The atoms were held in that search, so it can miss a state that is lower only once they have moved. For the states that count it found none more than 0.03 eV lower.", "With r²SCAN, VASP also relaxed the states that are stable or nearly so in a larger supercell, of 128 atoms whose images lie 16.2 Å apart, and corrected them likewise. That changed their energies by +0.09 eV at +2, +0.04 eV at +1, +0.15 eV at 0 and +0.13 eV at −1. In that cell they and the perfect crystal were last relaxed with four k-points in place of one, which by itself changed their energies by up to 0.05 eV. HSE06 wasn't run in that cell, and its energies at those charges are given the same changes. A still larger cell might move a level by up to as much again, either way. Any other charge takes the change of the nearest one that was repeated.", "As the Fermi level rises through the gap, the defect's charge goes from +1 to 0, then −1. (+1/0) lies 1.17 eV above the valence-band top and 0.50 eV below the conduction-band bottom. (0/−1) lies 1.66 eV above the valence-band top and 0.00 eV below the conduction-band bottom.", "Counting from the valence-band top, the study from r²SCAN's energies, in HSE06's gap of 1.65 eV on r²SCAN's structure, has (+1/0) at 1.30 eV.", "At a charge of +1, with two unpaired electrons and 80% of the atoms' spin on one W, it has 3 As at 2.47 Å and 1 Sb at 2.62 Å, where Al had 3 As at 2.46 Å and 1 Sb at 2.58 Å. At a charge of 0, with three unpaired electrons and 73% of the atoms' spin on one W, it has 3 As at 2.49 Å and 1 Sb at 2.65 Å, where Al had 3 As at 2.46 Å and 1 Sb at 2.58 Å. At a charge of −1, with four unpaired electrons and 63% of the atoms' spin on one W, it has 3 As at 2.51 Å and 1 Sb at 2.74 Å, where Al had 3 As at 2.46 Å and 1 Sb at 2.58 Å, and lies 0.4 Å off the site.", "The defect's own relaxation in HSE06 gained 0.02 eV at +3, 0.02 eV at +2, 0.02 eV at +1, 0.02 eV at 0, 0.02 eV at −1, 0.03 eV at −2 and 0.02 eV at −3.", "At a charge of 0 the defect can capture a hole from the valence-band top, which frees 1.17 eV. The atoms then move, by 3.0 amu^½ Å in mass-weighted distance, and give 0.20 eV to phonons, so the emission peaks at 0.97 eV. Of that relaxation, 0.03 eV is the correction for the cell's size, mostly for the ions' polarisation beyond it. The motion and its forces are only those within the cell. By the forces that set off that motion, the phonons' mean energy is 28 meV, and so the Huang–Rhys factor is 7.1. That makes the band 0.18 eV wide at half its height in the cold, and 0.25 eV at 300 K. The two states' parabolas cross 1.2 eV up, which is the classical barrier to capture without light. Any error in HSE06's gap passes into these energies. Stiff modes rule the phonons' mean energy, so the Huang–Rhys factor is a lower bound. This isn't the light of a transition within W's own d or f shells, which wasn't calculated. This hybrid's light, as it's calculated here, wasn't checked against measurement.", "Where W has a partly filled d or f shell, its levels are less sure, since its starting structures and spins come from semilocal functionals, and a hybrid too can misplace such a shell.", "The level (0/−1) lies so near the conduction-band bottom that the charge −1 may not be stable."], "on DD-RSH-CAM": ["Our DFT code then relaxed the perfect cell and ten of the defect's structures in DD-RSH-CAM, on the same lattice. The perfect cell's atoms moved by up to 0.01 Å, which gained 0.00 eV, and the defect's structures were given the same moves beforehand. The valence-band top and the gap of 1.78 eV are DD-RSH-CAM's by our DFT code for the crystal's own cell, whose atoms were relaxed likewise, but on a k-mesh and with its symmetry kept. That hardly changed the gap. DD-RSH-CAM's share of exact exchange falls from 100% at short range to 12% at long range, which is the inverse of the crystal's electronic permittivity, and is half way between at 0.4 Å.", "At each structure's end our DFT code searched for a lower electronic state, with the net spin free. The atoms were held in that search, so it can miss a state that is lower only once they have moved. For the states that count it found none more than 0.03 eV lower.", "With r²SCAN, VASP also relaxed the states that are stable or nearly so in a larger supercell, of 128 atoms whose images lie 16.2 Å apart, and corrected them likewise. That changed their energies by +0.09 eV at +2, +0.04 eV at +1, +0.15 eV at 0 and +0.13 eV at −1. In that cell they and the perfect crystal were last relaxed with four k-points in place of one, which by itself changed their energies by up to 0.05 eV. DD-RSH-CAM wasn't run in that cell, and its energies at those charges are given the same changes. A still larger cell might move a level by up to as much again, either way. Any other charge takes the change of the nearest one that was repeated.", "As the Fermi level rises through the gap, the defect's charge goes from +1 to 0, then −1. (+1/0) lies 1.18 eV above the valence-band top and 0.60 eV below the conduction-band bottom. (0/−1) lies 1.72 eV above the valence-band top and 0.06 eV below the conduction-band bottom.", "Counting from the valence-band top, the study from r²SCAN's energies, in HSE06's gap of 1.7 eV, has (+1/0) at 1.30 eV. That puts (+1/0) 0.35 eV below HSE06's conduction-band bottom.", "At a charge of +1, with two unpaired electrons and 83% of the atoms' spin on one W, it has 3 As at 2.47 Å and 1 Sb at 2.62 Å, where Al had 3 As at 2.46 Å and 1 Sb at 2.58 Å. At a charge of 0, with three unpaired electrons and 75% of the atoms' spin on one W, it has 3 As at 2.50 Å and 1 Sb at 2.65 Å, where Al had 3 As at 2.46 Å and 1 Sb at 2.58 Å. At a charge of −1, with four unpaired electrons and 65% of the atoms' spin on one W, it has 3 As at 2.51 Å and 1 Sb at 2.74 Å, where Al had 3 As at 2.46 Å and 1 Sb at 2.58 Å, and lies 0.4 Å off the site.", "The defect's own relaxation in DD-RSH-CAM gained 0.02 eV at +3, 0.02 eV at +2, 0.02 eV at +1, 0.02 eV at 0, 0.02 eV at −1, 0.04 eV at −2 and 0.02 eV at −3.", "At a charge of 0 the defect can capture a hole from the valence-band top, which frees 1.18 eV. The atoms then move, by 3.2 amu^½ Å in mass-weighted distance, and give 0.21 eV to phonons, so the emission peaks at 0.97 eV. Of that relaxation, 0.03 eV is the correction for the cell's size, mostly for the ions' polarisation beyond it. The motion and its forces are only those within the cell. By the forces that set off that motion, the phonons' mean energy is 28 meV, and so the Huang–Rhys factor is 7.6. That makes the band 0.18 eV wide at half its height in the cold, and 0.26 eV at 300 K. The two states' parabolas cross 1.1 eV up, which is the classical barrier to capture without light. Any error in DD-RSH-CAM's gap passes into these energies. Stiff modes rule the phonons' mean energy, so the Huang–Rhys factor is a lower bound. This isn't the light of a transition within W's own d or f shells, which wasn't calculated. This hybrid's light, as it's calculated here, wasn't checked against measurement.", "Where W has a partly filled d or f shell, its levels are less sure, since its starting structures and spins come from semilocal functionals, and a hybrid too can misplace such a shell.", "The level (0/−1) lies so near the conduction-band bottom that the charge −1 may not be stable."]}, "run_times": ["HSE06 single point, with a search for lower states, in our DFT code, 2 runs (64 atoms): 145 to 293 s each on 8 vCPUs (AMD EPYC, Intel Xeon).", "HSE06 relaxation, with a search for lower states, in our DFT code, 11 runs (64 atoms): 131 to 5,253 s each on 8 vCPUs (AMD EPYC, Intel Xeon).", "HSE06 band edges of the host in our DFT code, 2 runs (16 atoms): 30 to 36 s each on 16 vCPUs (Intel Xeon).", "HSE06 relaxation of the host's own cell in our DFT code (16 atoms): 30 s on 8 vCPUs (AMD EPYC).", "DD-RSH-CAM single point, with a search for lower states, in our DFT code, 2 runs (64 atoms): 316 to 430 s each on 8 vCPUs (Intel Xeon).", "DD-RSH-CAM relaxation, with a search for lower states, in our DFT code, 11 runs (64 atoms): 217 to 4,817 s each on 8 vCPUs (AMD EPYC, Intel Xeon).", "DD-RSH-CAM band edges of the host in our DFT code (16 atoms): 49 s on 16 vCPUs (Intel Xeon).", "DD-RSH-CAM relaxation of the host's own cell in our DFT code (16 atoms): 45 s on 8 vCPUs (AMD EPYC).", "HSE06 single point of a reference in our DFT code, 2 runs (1 atoms): 9 to 14 s each on 8 vCPUs (AMD EPYC).", "r²SCAN single point, with a search for lower states, in our DFT code, 3 runs (64 atoms): 60 to 106 s each on 8 vCPUs (AMD EPYC, Intel Xeon).", "r²SCAN single point of a reference in our DFT code, 2 runs (1 atoms): 2 to 4 s each on 8 vCPUs (AMD EPYC)."]}